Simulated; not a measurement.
{"formula": "C8H16FeN4Na2O4S2", "space_group": "P2_1/c", "property": "surface energy and band edges", "of": {"face": "(1 0 -1)", "termination": "2 H (out of 3 H), with CH at 0.52 Å, half a plane of H6O4N2 at 1.74 Å, S at 2.13 Å, CN at 2.27 Å, C2H at 2.64 Å, 3 H at 3.32 Å, Na2Fe at 3.46 Å, H (out of 3 H) at 3.61 Å and CH at 3.85 Å beneath it as cut"}, "method": {"name": "r²SCAN+rVV10 on a slab, with HSE06 for the band edges that are marked so", "program": "dft", "known_error": "In our tests on ten faces, ionisation energies were on average 0.4 eV off in HSE06 and 0.8 in r²SCAN, and up to 1.1 and 1.7 too low (MgO), and seven faces' affinities 0.3 and 0.4 eV off on average, and up to 0.9 and 1.2; the surface energy is untested."}, "notes": ["The band edges are the crystal's own, and leave out the face's states in the gap.", "Layers, chains or molecules can stay where the learned potential left them, with forces under the limit, so the outer atoms' moves are unsure.", "The cut isn't flat, but goes round some atoms.", "The cut breaks 3.6 Na–O (2.49 to 2.57 Å) and 1.8 Na–N (2.39 Å) bonds per nm², besides 1.8 H···N (1.93 Å) hydrogen bonds, for the two new faces together.", "The slab is bare and stoichiometric. A learned potential (PET-OMat) chose its cut and starting positions, from which r²SCAN+rVV10 relaxed it, with its middle held. A reconstruction may have been missed.", "The remaining notes are on the crystal's structure and ground state.", "The gap in r²SCAN+rVV10 is typically 20 to 30% too narrow, by our tests."], "caution": "Some of these results are doubtful; see the notes after them.", "structure": {"cell": {"a": 6.697, "b": 8.435, "c": 14.067, "beta": 111.62}, "sites": [["Na", "2a", 0, 0, 0], ["Na", "2b", 0.5, 0, 0], ["Fe", "2c", 0, 0, 0.5], ["C", "4e", 0.0988, 0.175, 0.7265], ["C", "4e", 0.1613, 0.1744, 0.4829], ["C", "4e", 0.2304, 0.5823, 0.113], ["C", "4e", 0.3126, 0.5782, 0.8669], ["O", "4e", 0.1663, 0.6799, 0.4346], ["O", "4e", 0.3631, 0.5289, 0.6355], ["N", "4e", 0.2495, 0.2139, 0.9687], ["N", "4e", 0.3642, 0.6377, 0.1846], ["H", "4e", 0.0298, 0.252, 0.7686], ["H", "4e", 0.1364, 0.0593, 0.7631], ["H", "4e", 0.2419, 0.2271, 0.7198], ["H", "4e", 0.2733, 0.04, 0.3348], ["H", "4e", 0.3391, 0.6614, 0.8134], ["H", "4e", 0.3762, 0.6401, 0.656], ["H", "4e", 0.4531, 0.5746, 0.9372], ["H", "4e", 0.4478, 0.0306, 0.1966], ["S", "4e", 0.0994, 0.655, 0.8988]], "relaxed_in": "r²SCAN+rVV10", "starting_structure": "a measured one from the Crystallography Open Database", "slab": {"atoms": 222, "thickness_A": 20.0, "surface_cell": {"a": 8.44, "b": 13.17, "gamma": 90.0}}}, "values": {"surface_energy_J_per_m2": 0.25, "ionisation_energy_eV": 5.2, "electron_affinity_eV": 1.85, "ionisation_energy_hse06_eV": 6.1, "electron_affinity_hse06_eV": 0.88, "gap_at_face_eV": 3.05, "filled_surface_states_above_valence_top_eV": 0.3, "tensile_surface_stress_averaged_over_directions_N_per_m": 0.1, "outer_atoms_move_out_from_slab_middle_A": {"H": {"least": -0.45, "greatest": 0.34}}}, "ground_state": {"method": "r²SCAN+rVV10", "program": "dft", "energy_above_hull_meV_per_atom": 220, "magnetic_order": "none"}, "notes_on_the_results": {"notes": ["Relaxing moves H atoms by up to 2.2 Å, so the values are of a face that has rearranged, and may no longer end as it was cut.", "The band edges in HSE06 rest on its gap for the crystal, of 5.22 eV. If this gap lies between the filled and the empty d levels of Fe, HSE06 may overstate it, since in pyrite it sets such levels over 1 eV farther apart than GW does (Zhang and Jiang, 2021, Front. Chem. 9, 747972).", "The remaining notes are on the crystal's structure and ground state.", "Its volume ends 6% smaller than in the measured structure from which it began. The calculation leaves out thermal and zero-point expansion."]}, "run_times": {"this_property": ["The learned potential PET-OMat, first guess at the structure, which DFT may not use (74 atoms): 31 s on 4 vCPUs (Intel Xeon).", "The learned potential PET-OMat, screening and relaxations of candidate slabs, 6 runs: from 9 s (at most 128 atoms) to 16 min (at most 200 atoms, 6 faces) on 16 vCPUs (Intel Xeon), summing to 38 min.", "r²SCAN+rVV10 relaxation in a fixed cell, 8 runs (cell with vacuum): from 34 s (74 atoms, 6 k-points, 6 steps) to 3.0 min (222 atoms, 4 k-points, 11 steps) on 16 vCPUs (AMD EPYC), summing to 15 min.", "r²SCAN+rVV10 single point, 15 runs: from 12 s (74 atoms, 24 k-points) to 78 s (222 atoms, 6 k-points, cell with vacuum) on 16 vCPUs (AMD EPYC), summing to 8.2 min.", "r²SCAN+rVV10 single point with band energies, 5 runs: from 9 s (74 atoms, 12 k-points, bands at 1 k-point) to 3.4 min (222 atoms, 6 k-points, bands at 14 k-points, cell with vacuum) on 16 vCPUs (AMD EPYC), summing to 11 min.", "HSE06 single point with band energies (74 atoms, 12 k-points, bands at 1 k-point): 35 s on 32 vCPUs (AMD EPYC).", "HSE06 single point, 4 runs (cell with vacuum): from 43 s (74 atoms, 4 k-points) to 2.0 min (148 atoms, 2 k-points) on 16 vCPUs (AMD EPYC), summing to 5.8 min.", "Together these used 21 vCPU-hours.", "These runs were for 4 cuts of its faces together."]}}